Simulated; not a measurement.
{"formula": "Ti4CrRu3", "space_group": "P4/mmm", "property": "magnetocrystalline anisotropy and orbital moments", "method": {"name": "r²SCAN with spin–orbit coupling, in the projected form, by second variation, summed by tetrahedra", "program": "dft", "known_error": "On 20 ferromagnetic metals in our tests, given their measured structures and orders, it had the measured easy direction for 16 and the anisotropy constant within a factor of two for 10, but another order can reverse its sign. r²SCAN has no unique form for spins that can tilt. On 60 random magnets with small cells, in the DFT code but with smearing, older PAW data and coarser k-meshes, the spin–orbit part in its multicollinear form, which we trust less, differed from the projected form's by a median of 21%, and had the other sign for 6. In the projected form, second variation came within 10% of self-consistent runs for 56 of the 58 of those that had both."}, "notes": ["The anisotropy is for 0 K, and includes the dipolar energy. We haven't tested the orbital moments against measurements.", "An element's sites are numbered as they come in the structure.", "The remaining notes are on the crystal's structure and ground state.", "r²SCAN puts the magnetic metals Cr, Fe and Co too low in energy beside many of their compounds, so one that has been made can seem unstable, most of all where that element is among its competing phases.", "r²SCAN can give a metal moments that are too large, or that the real one lacks, and can choose the wrong order."], "caution": "Some of these results are doubtful; see the notes after them.", "values": {"anisotropy_constant_MJ_per_m3": -0.052, "anisotropy_energy_meV_per_magnetic_atom": -0.038, "easy_plane_at_right_angles_to": "c", "direction_is_clear_of_the_k_point_error": true, "orbital_moments_μB": {"spins along c": {"Ti1": -0.003, "Cr": -0.009, "Ru2": 0.005}, "spins along a": {"Ti1": -0.004, "Cr": -0.007, "Ru2": 0.003}}}, "structure": {"cell": {"a": 3.06, "c": 12.324}, "sites": [["Ti", "2g", 0, 0, 0.1263], ["Ti", "2g", 0, 0, 0.3749], ["Cr", "1c", 0.5, 0.5, 0], ["Ru", "1d", 0.5, 0.5, 0.5], ["Ru", "2h", 0.5, 0.5, 0.2514]], "relaxed_in": "r²SCAN", "starting_structure": "a calculated one from the Alexandria database"}, "ground_state": {"method": "r²SCAN", "program": "dft", "energy_above_hull_meV_per_atom": 23, "magnetic_order": "antiferromagnetic", "kind_of_order_is_decided_in_this_method": false}, "notes_on_the_results": {"notes": ["In the calculated order, spins are parallel out to 12.24 Å, and opposed in all of the Cr–Cr pairs at 12.32 Å and in none at 12.62 Å. The real crystal's pattern can be another.", "Spin–orbit coupling is added to the collinear state by second variation. In r²SCAN the spin moments within atomic spheres are Ti1 ±0.30, Ti2 ±0.03, Cr ±1.99, Ru2 ±0.07 μB. The magnetic atoms are taken to be those of Cr.", "The spins lie in the plane at right angles to c. Along c they cost 0.0376 meV per magnetic atom more, so K = −0.052 MJ/m³, to within about 0.007 from the k-points and how they are summed.", "In meV per magnetic atom, the energy along a less that along c is made of +0.0012 from spin–orbit coupling in second variation with smearing, −0.0001 from removing the smearing and −0.0386 from the dipolar fields between the atoms (without a sample's shape). Half the change in each element's spin–orbit energy is Ti −0.0103, Cr +0.0240, Ru −0.0102. That splits what two elements cause together equally between them, and would add up to the first part if second order were exact.", "Orbital moments are means over a site's atoms, projected on orthogonalised (Löwdin) atomic orbitals, in second variation, and positive where parallel to the atom's spin.", "The elements' parts nearly cancel, so second variation may be far off a self-consistent result.", "The dipolar part is summed over the spin density of the run without spin–orbit coupling. It leaves out each atom's field on itself, taking an atom to be all the points that lie nearest to it. With touching spheres as the atoms, it would be −0.0380 meV per magnetic atom, in place of −0.0386.", "In its projected form, r²SCAN sees the spin density only along the direction that is being tested, so a tilt of the spins away from that direction has no exchange field.", "By the DFT code's own check, second variation's spin–orbit part may be off even in sign, through terms of higher order in the coupling or too coarse a k-mesh.", "The finest k-mesh has 1,296 points. The directions' energies are summed on it by tetrahedra, which have no smearing but converge more slowly with the k-mesh. The density, the spin and orbital moments and the elements' shares have a Gaussian smearing of 0.1 eV. The PAW data and the cutoff, of 528 eV, are the defaults of the DFT code.", "The remaining notes are on the crystal's structure and ground state.", "The magnetic order is undecided, since the lowest states are too close to rank with confidence."]}, "run_times": {"this_property": ["r²SCAN single point (16 atoms, 162 k-points, spin-polarised): 38 s on 4 vCPUs (Intel Xeon).", "NumPy and SciPy, dipolar sum over the spin density: 12 s on 4 vCPUs (Intel Xeon).", "r²SCAN single point with force-theorem magnetic anisotropy, continued from the converged state, 2 runs (16 atoms, 162 k-points, spin-polarised): 2.4 min and 6.7 min (1,296-point k-mesh for the non-self-consistent bands) on 4 vCPUs (Intel Xeon).", "Together these used 39 vCPU-minutes."]}}